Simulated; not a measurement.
{"formula": "CrCo5Al4", "space_group": "P4/mmm", "property": "magnetic moments under pressure", "method": {"name": "r²SCAN, from cells of slightly less and more volume with the shape and atoms relaxed, at 0 K", "program": "dft", "known_error": "In our tests of r²SCAN on three strongly magnetic metals, the net moment's fall with pressure was within 12% of the measured one in two of them, but three times too small in YFe₂, and in 29 crystals whose d ln m/d ln V was 1 or more, another meta-GGA found no magnetic order in half, and typically differed by a factor of two in the rest."}, "notes": ["The remaining notes are on the crystal's structure and ground state.", "r²SCAN puts the magnetic metals Cr, Fe and Co too low in energy beside many of their compounds, so one that has been made can seem unstable, most of all where that element is among its competing phases.", "r²SCAN can give a metal moments that are too large, or that the real one lacks, and can choose the wrong order."], "caution": "The crystal's structure or ground state is in some doubt; see the notes after the results.", "values": {"log_moment_slope_with_log_volume": 1.53, "hydrostatic_bulk_modulus_GPa": 196}, "structure": {"cell": {"a": 2.824, "c": 14.262}, "sites": [["Cr", "1a", 0, 0, 0], ["Co", "1d", 0.5, 0.5, 0.5], ["Co", "2h", 0.5, 0.5, 0.0985], ["Co", "2h", 0.5, 0.5, 0.3016], ["Al", "2g", 0, 0, 0.1995], ["Al", "2g", 0, 0, 0.4003]], "relaxed_in": "r²SCAN", "starting_structure": "a calculated one from the Alexandria database"}, "ground_state": {"method": "r²SCAN", "program": "dft", "energy_above_hull_meV_per_atom": 43, "magnetic_order": "ferromagnetic", "kind_of_order_is_decided_in_this_method": false}, "notes_on_the_results": {"notes": ["With 2% less and more volume (steps of 0.02 in ln V), and the shape and atoms relaxed, in the same magnetic order, the pressure changes by +4.09 and −3.73 GPa, which is a bulk modulus of 196 GPa. Each 1% of volume changes a by 0.34% and c by 0.32%.", "The integral of the spin density's size, which is 0.51 μB per atom, changes by −2.77% when squeezed and by +3.37% when stretched, so d ln m/d ln V is 1.53. The net moment changes by −0.025 and +0.032 μB per formula unit.", "The remaining notes are on the crystal's structure and ground state.", "The magnetic order is undecided, since the lowest states are too close to rank with confidence."]}, "run_times": {"this_property": ["r²SCAN relaxation in a fixed cell, 7 runs (10 atoms, 784 k-points, spin-polarised, 3 steps): 26 to 68 s each on 16 vCPUs (Intel Xeon), summing to 4.4 min."]}}